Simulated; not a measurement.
{"formula": "Zr3Al2O", "space_group": "P4_132", "property": "surface energy and work function", "of": {"face": "(1 1 1)", "terminations": ["Al, with Zr3O at 0.39 Å beneath it as cut", "3 Al, with 3 Zr at 0.60 Å beneath it as cut"]}, "method": {"name": "r²SCAN on a slab", "program": "dft", "known_error": "In our r²SCAN tests, work functions were 0.2 eV too low on average and up to 0.7 (37 faces of 16 crystals), and five elements' mean surface energies within 21% of measurement; compounds' are untested."}, "notes": ["The surface stress is rough: in our test on one face of a metal, it went from 0.8 to 1.9 N/m with the mesh and the thickness.", "The cut breaks 25.5 Zr–Al (3.02 to 3.15 Å), 12.8 Zr–Zr (3.06 to 3.11 Å), 6.4 Al–Al (2.72 Å) and 6.4 Zr–O (2.30 Å) bonds per nm², for the two new faces together.", "The slab's two sides differ, so its energy and stress are their means, and any pair of numbers is in the order of the terminations.", "The slab is bare and stoichiometric. A learned potential (PET-OMat) chose its cut and starting positions, from which r²SCAN relaxed it, with its middle held. A reconstruction may have been missed, and no other thickness was tried."], "structure": {"cell": {"a": 7.368}, "sites": [["Zr", "12d", 0.125, 0.2055, 0.4555], ["Al", "8c", 0.0722, 0.0722, 0.0722], ["O", "4a", 0.375, 0.375, 0.375]], "relaxed_in": "r²SCAN", "starting_structure": "a calculated one from the Alexandria database", "slab": {"atoms": 72, "thickness_A": 12.8, "surface_cell": {"a": 10.42, "b": 10.42, "gamma": 60.0}}}, "values": {"mean_surface_energy_J_per_m2": 1.86, "work_function_eV": [3.68, 4.19], "mean_tensile_surface_stress_averaged_over_directions_N_per_m": 1.2, "outer_atoms_move_out_from_slab_middle_A": [{"Al": -0.15}, {"Al": -0.15}]}, "ground_state": {"method": "r²SCAN", "program": "dft", "energy_above_hull_meV_per_atom": 4, "magnetic_order": "none"}, "notes_on_the_results": {"notes": ["Another cut of this face gives 1.86 J/m², as the mean of its two sides."]}, "run_times": {"this_property": ["The learned potential PET-OMat, first guess at the structure, which DFT may not use (24 atoms): 7 s on 4 vCPUs (AMD EPYC).", "The learned potential PET-OMat, screening and relaxations of candidate slabs, 5 runs: from 48 s (at most 112 atoms, 1 face) to 3.4 min (at most 200 atoms, 3 faces) on 16 vCPUs (AMD EPYC), summing to 9.5 min.", "r²SCAN relaxation in a fixed cell, 5 runs (cell with vacuum): from 53 s (48 atoms, 25 k-points, 5 steps) to 89 s (48 atoms, 20 k-points, 7 steps) on 16 vCPUs (AMD EPYC), summing to 5.8 min.", "r²SCAN single point, 7 runs: from 29 s (24 atoms, 576 k-points) to 87 s (72 atoms, 36 k-points, cell with vacuum) on 16 vCPUs (AMD EPYC), summing to 7.0 min.", "r²SCAN single point (24 atoms, 576 k-points): 6.5 min on 4 vCPUs (Intel Xeon Platinum 8259CL).", "Together these used 6.4 vCPU-hours.", "These runs were for 5 cuts of its faces together."]}}